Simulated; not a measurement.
{"formula": "BaCoP", "space_group": "P2_1/c", "property": "effective masses", "method": {"name": "r²SCAN without spin–orbit coupling or phonons, as the bare bands' conductivity masses, averaged over each edge's carriers at 300 K", "program": "The DFT code and BoltzTraP2 26.3.1", "known_error": "Our tests don't cover masses that fail their checks, or that are from a gap under 0.1 eV."}, "notes": ["Carrier masses, by BoltzTraP2 on the DFT code's bands in r²SCAN without spin–orbit coupling, whose gap is 0.08 eV. They are averaged over the carriers in all of a band edge's valleys at 300 K, with one relaxation time. The figures in these notes are only a guide, and aren't given as values.", "The remaining notes are on the crystal's structure and ground state.", "r²SCAN puts the magnetic metals Cr, Fe and Co too low in energy beside many of their compounds, so one that has been made can seem unstable, most of all where that element is among its competing phases.", "r²SCAN's large moments can open a gap in a chalcogenide or pnictide of Fe, Co or Ni that is really a metal, as FeSe is, though a real gap may also be over twice as wide.", "r²SCAN can choose the wrong magnetic order, or give one to a crystal that really has none."], "caution": "Some of these results are doubtful; see the notes after them.", "values": {"electron_mass_mₑ": null, "hole_mass_mₑ": null}, "structure": {"cell": {"a": 3.984, "b": 9.628, "c": 7.378, "beta": 92.33}, "sites": [["Ba", "4e", 0.2235, 0.1971, 0.0049], ["Co", "4e", 0.2391, 0.517, 0.8972], ["P", "4e", 0.2677, 0.5454, 0.1943]], "relaxed_in": "r²SCAN", "starting_structure": "a calculated one from the Alexandria database"}, "ground_state": {"method": "r²SCAN", "program": "dft", "energy_above_hull_meV_per_atom": 123, "magnetic_order": "antiferromagnetic"}, "notes_on_the_results": {"notes": ["Electrons: 0.75 mₑ along b, 0.98 at 2° from the normal to the ab plane and 1.27 at 2° from a, with a harmonic mean of 0.96. Their density-of-states mass, with all bands and valleys, is 1.35 mₑ. At the edge's own wavevector, the next band of its spin lies 0.15 eV higher. Among the states within 0.1 eV of the edge, that vertical distance falls to zero.", "Holes: 1.55 mₑ along b, 2.15 at 24° from a and 4.16 at 2° from [101], with a harmonic mean of 2.22. Their density-of-states mass, with all bands and valleys, is 5.39 mₑ. At the edge's own wavevector, the next band of its spin lies 0.15 eV lower. Among the states within 0.1 eV of the edge, that vertical distance falls to zero.", "The magnetic cell is twice as large as the crystal's primitive cell. That folds the bands, so the next band can be the same one, brought from another wavevector.", "With a gap under 0.1 eV the masses are unsure, since a slight error in the levels could close it, or change a light mass greatly.", "The remaining notes are on the crystal's structure and ground state.", "The crystal's relaxation began in space group Pnma with 12 atoms in the primitive cell, and didn't keep that symmetry.", "Another structure of this formula, one from OQMD in space group Cmce, lies 84 meV per atom below the crystal."]}, "run_times": {"this_property": ["r²SCAN single point with band energies, 7 runs (24 atoms, 160 k-points, spin-polarised): from 38 s (bands at 2 k-points) to 5.1 min (bands at 320 k-points) on 16 vCPUs (Intel Xeon), summing to 19 min.", "BoltzTraP2, band interpolation and Boltzmann transport (24 atoms, 20 bands, 726 irreducible k-points): 27 s on 4 vCPUs (AMD EPYC).", "Together these used 5.0 vCPU-hours."]}}